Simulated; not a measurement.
{"formula": "CaAgF4", "space_group": "I4/mcm", "property": "infrared spectrum", "method": {"name": "r²SCAN, from the harmonic vibrations at Γ and the Born charges, with those charges from Berry phases, and with the electronic permittivity in HSE06", "program": "dft", "known_error": "In our tests of r²SCAN on 200 measured infrared and Raman lines of 41 crystals, half of the frequencies were within 1.6% and nine in ten within 7%, soft ones worst, but no intensity was compared with a measurement; none of those tests was on a magnet."}, "notes": ["In our tests HSE06's electronic permittivity was 5% below the measured one in MnO, and 7 to 25% below PBEsol+U's in four oxides.", "By symmetry, the optical modes are 2A1g + B1g + 2B2g + 4Eg, seen in Raman spectra alone; 3A2u + 5Eu, seen in infrared spectra alone; and A1u + 2A2g + 3B1u + B2u, seen in neither.", "Only a few kinds of bond are examined in naming a mode's motion, so it may also stretch others.", "The lines are at their harmonic, transverse frequencies. Stability away from Γ wasn't calculated. Intensities are areas, averaged over directions and for a mole of the formula as it's written. A relative one has the largest as 100, and is null where symmetry forbids the line. Brackets give the direction of the field that is absorbed. Only the main shares of the kinetic energy are given.", "The remaining notes are on the crystal's structure and ground state.", "r²SCAN can choose the wrong magnetic order, or give one to a crystal that really has none."], "caution": "The crystal's structure or ground state is in some doubt; see the notes after the results.", "values": {"infrared_active_lines": 8, "strongest_line_cm-1": 298, "its_intensity_km_per_mol": 517, "total_intensity_km_per_mol": 1535, "highest_polar_longitudinal_frequency_cm-1": 504, "lines": [{"frequency_cm-1": 91, "symmetry": "B1u", "relative_intensity": null, "raman_active": false, "kinetic_energy": "Ag 62%, F 38%", "motion": "shifts AgF₄ groups"}, {"frequency_cm-1": 103, "symmetry": "Eu (⊥ c)", "relative_intensity": 5, "raman_active": false, "kinetic_energy": "Ag 84%"}, {"frequency_cm-1": 121, "symmetry": "Eg", "relative_intensity": null, "raman_active": true, "kinetic_energy": "F 98%", "motion": "turns AgF₄ groups"}, {"frequency_cm-1": 143, "symmetry": "A2u (∥ c)", "relative_intensity": 4, "raman_active": false, "kinetic_energy": "F 85%", "motion": "bends AgF₄ groups"}, {"frequency_cm-1": 163, "symmetry": "Eu (⊥ c)", "relative_intensity": 1, "raman_active": false, "kinetic_energy": "Ag 44%, Ca 31%, F 25%"}, {"frequency_cm-1": 177, "symmetry": "A2g", "relative_intensity": null, "raman_active": false, "kinetic_energy": "Ca 87%"}, {"frequency_cm-1": 184, "symmetry": "B1g", "relative_intensity": null, "raman_active": true, "kinetic_energy": "F 100%", "motion": "turns AgF₄ groups"}, {"frequency_cm-1": 187, "symmetry": "A1g", "relative_intensity": null, "raman_active": true, "kinetic_energy": "F 100%", "motion": "bends AgF₄ groups"}, {"frequency_cm-1": 195, "symmetry": "Eu (⊥ c)", "relative_intensity": 28, "raman_active": false, "kinetic_energy": "F 78%, Ca 20%", "motion": "bends AgF₄ groups"}, {"frequency_cm-1": 205, "symmetry": "B2u", "relative_intensity": null, "raman_active": false, "kinetic_energy": "F 100%", "motion": "bends AgF₄ groups"}, {"frequency_cm-1": 210, "symmetry": "B2g", "relative_intensity": null, "raman_active": true, "kinetic_energy": "F 100%", "motion": "bends AgF₄ groups"}, {"frequency_cm-1": 230, "symmetry": "B1u", "relative_intensity": null, "raman_active": false, "kinetic_energy": "F 79%, Ag 21%", "motion": "bends AgF₄ groups"}, {"frequency_cm-1": 244, "symmetry": "Eg", "relative_intensity": null, "raman_active": true, "kinetic_energy": "F 90%", "motion": "turns AgF₄ groups"}, {"frequency_cm-1": 253, "symmetry": "Eg", "relative_intensity": null, "raman_active": true, "kinetic_energy": "Ca 88%"}, {"frequency_cm-1": 257, "symmetry": "A2u (∥ c)", "relative_intensity": 49, "raman_active": false, "kinetic_energy": "Ca 82%"}, {"frequency_cm-1": 298, "symmetry": "Eu (⊥ c)", "relative_intensity": 100, "raman_active": false, "kinetic_energy": "F 72%, Ca 26%"}, {"frequency_cm-1": 302, "symmetry": "A2g", "relative_intensity": null, "raman_active": false, "kinetic_energy": "F 87%", "motion": "turns AgF₄ groups"}, {"frequency_cm-1": 342, "symmetry": "A1u", "relative_intensity": null, "raman_active": false, "kinetic_energy": "F 100%", "motion": "bends AgF₄ groups"}, {"frequency_cm-1": 364, "symmetry": "Eg", "relative_intensity": null, "raman_active": true, "kinetic_energy": "F 100%", "motion": "stretches Ag–F antisymmetrically"}, {"frequency_cm-1": 387, "symmetry": "A2u (∥ c)", "relative_intensity": 62, "raman_active": false, "kinetic_energy": "F 72%, Ag 28%", "motion": "stretches Ag–F antisymmetrically"}, {"frequency_cm-1": 401, "symmetry": "Eu (⊥ c)", "relative_intensity": 47, "raman_active": false, "kinetic_energy": "F 79%, Ag 20%", "motion": "stretches Ag–F antisymmetrically"}, {"frequency_cm-1": 403, "symmetry": "B1u", "relative_intensity": null, "raman_active": false, "kinetic_energy": "F 83%, Ag 17%", "motion": "stretches Ag–F antisymmetrically"}, {"frequency_cm-1": 448, "symmetry": "A1g", "relative_intensity": null, "raman_active": true, "kinetic_energy": "F 100%", "motion": "stretches Ag–F symmetrically"}, {"frequency_cm-1": 455, "symmetry": "B2g", "relative_intensity": null, "raman_active": true, "kinetic_energy": "F 100%", "motion": "stretches Ag–F symmetrically"}]}, "structure": {"cell": {"a": 5.49, "c": 10.884}, "sites": [["Ag", "4d", 0, 0.5, 0], ["Ca", "4a", 0, 0, 0.25], ["F", "16l", 0.1954, 0.6954, 0.1334]], "relaxed_in": "r²SCAN", "starting_structure": "a calculated one, made by putting other elements into a structure from the Materials Project or the Crystallography Open Database and relaxing it with the learned potential PET-OMat"}, "ground_state": {"method": "r²SCAN", "program": "dft", "energy_above_hull_meV_per_atom": 0, "magnetic_order": "antiferromagnetic"}, "notes_on_the_results": {"notes": ["The Born charges, as means over directions and each element's atoms, are 2.09 for Ag, 2.58 for Ca and −1.17 for F. A line's dipole needn't follow from the mean Born charges, since their principal values run from 1.59 to 2.44 for Ag and from −1.67 to −0.79 for F.", "The remaining notes are on the crystal's structure and ground state.", "Without a U, the gap in r²SCAN of a compound with moments on an open d shell can be several times too narrow."]}, "run_times": {"this_property": ["r²SCAN finite-difference Γ-point phonons with their ground state (24 atoms, 64 k-points, spin-polarised): 1.8 min on 16 vCPUs (AMD EPYC).", "r²SCAN single point with Berry-phase polarisation, 9 runs (24 atoms, 196 k-points, spin-polarised): 9 s to 2.2 min each on 16 vCPUs, summing to 8.4 min.", "HSE06 single point (24 atoms, 32 k-points, spin-polarised): 49 s on 16 vCPUs (Intel Xeon).", "HSE06 DFPT permittivity and Born charges with their ground state (24 atoms, 32 k-points, further k-points of its own for the field's response, spin-polarised): 5.4 min on 32 vCPUs (Intel Xeon).", "Together these used 5.8 vCPU-hours."]}}